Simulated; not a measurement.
{"formula": "PbBiVO5", "space_group": "C2/m", "property": "surface energy and band edges", "of": {"face": "(1 1 -1)", "termination": "Pb, with O at 0.68 Å beneath it as cut"}, "method": {"name": "r²SCAN on a slab, with HSE06 for the band edges that are marked so", "program": "dft", "known_error": "In our tests on ten faces, ionisation energies were on average 0.4 eV off in HSE06 and 0.8 in r²SCAN, and up to 1.1 and 1.7 too low (MgO), and seven faces' affinities 0.3 and 0.4 eV off on average, and up to 0.9 and 1.2; the surface energy is untested."}, "notes": ["The cut isn't flat, but goes round some atoms.", "The slab is bare and stoichiometric. A learned potential (PET-OMat) chose its cut and starting positions, from which r²SCAN relaxed it, with its middle held. A reconstruction may have been missed.", "The remaining notes are on the crystal's structure and ground state.", "A real form can lie above another if it is made at high pressure or temperature. DFT can also misrank two forms, as r²SCAN puts rutile above anatase, and hcp Co above bcc.", "With spin–orbit coupling a gap in r²SCAN is usually too narrow, so it needn't be nearer the real one than the gap without."], "caution": "The crystal's structure or ground state is in some doubt; see the notes after the results.", "structure": {"cell": {"a": 13.316, "b": 5.561, "c": 7.119, "beta": 112.45}, "sites": [["Pb", "4i", 0.1586, 0, 0.1203], ["Bi", "4i", 0.4877, 0, 0.7473], ["V", "4i", 0.1638, 0, 0.6534], ["O", "4g", 0, 0.2645, 0], ["O", "4i", 0.092, 0, 0.3977], ["O", "4i", 0.3003, 0, 0.7069], ["O", "8j", 0.1367, 0.2484, 0.7708]], "relaxed_in": "r²SCAN", "starting_structure": "a calculated one from the Materials Project", "slab": {"atoms": 80, "thickness_A": 21.8, "surface_cell": {"a": 7.22, "b": 8.16, "gamma": 71.7}}}, "values": {"surface_energy_J_per_m2": 0.29, "ionisation_energy_eV": 5.16, "electron_affinity_eV": 2.34, "ionisation_energy_hse06_eV": 5.62, "electron_affinity_hse06_eV": 1.92, "gap_at_face_eV": 2.82, "tensile_surface_stress_averaged_over_directions_N_per_m": 0.8, "outer_atoms_move_out_from_slab_middle_A": {"Pb": 0.17}}, "ground_state": {"method": "r²SCAN", "program": "dft", "energy_above_hull_meV_per_atom": 9, "magnetic_order": "none"}, "notes_on_the_results": {"notes": ["The cut breaks 10.7 Pb–O (2.44 to 2.76 Å) and 3.6 Bi–O (2.38 Å) bonds per nm², besides 7.2 Pb–O (2.89 to 3.00 Å) and 3.6 Bi–O (3.01 Å) contacts, for the two new faces together.", "The values leave out spin–orbit coupling, which takes the crystal's gap from 2.82 to 2.66 eV, and can move both band edges.", "Another cut of this face gives 0.36 J/m².", "The remaining notes are on the crystal's structure and ground state.", "The crystal lies 9 meV per atom above another structure of this formula, one from the Materials Project in space group P-1.", "Without spin–orbit coupling, a wide gap in r²SCAN of an oxide of Bi is typically within about 10% of the measured edge of absorption."]}, "run_times": {"this_property": ["The learned potential PET-OMat, first guess at the structure, which DFT may not use (16 atoms): 14 s on 4 vCPUs (AMD EPYC).", "The learned potential PET-OMat, screening and relaxations of candidate slabs, 3 runs (at most 128 atoms): from 97 s (1 face) to 10 min (13 faces) on 16 vCPUs (Intel Xeon), summing to 15 min.", "r²SCAN relaxation in a fixed cell, 8 runs (cell with vacuum): from 18 s (48 atoms, 9 k-points, 7 steps) to 2.3 min (64 atoms, 9 k-points, 9 steps) on 16 vCPUs, summing to 9.0 min.", "r²SCAN single point, 11 runs (cell with vacuum): from 10 s (48 atoms, 16 k-points) to 58 s (80 atoms, 9 k-points) on 16 vCPUs, summing to 4.5 min.", "r²SCAN single point, 4 runs: from 14 s (16 atoms, 54 k-points) to 43 s (32 atoms, 9 k-points, cell with vacuum) on 4 vCPUs (Intel Xeon), summing to 90 s.", "r²SCAN single point with band energies, 4 runs (cell with vacuum): from 71 s (64 atoms, 9 k-points, bands at 20 k-points) to 98 s (80 atoms, 9 k-points, bands at 20 k-points) on 16 vCPUs (Intel Xeon), summing to 5.7 min.", "r²SCAN single point with band energies, 2 runs (16 atoms, bands at 1 k-point): 11 s (36 k-points) and 13 s (48 k-points) on 4 vCPUs (Intel Xeon).", "HSE06 single point with band energies (16 atoms, 48 k-points, bands at 1 k-point): 42 s on 16 vCPUs (Intel Xeon).", "HSE06 single point, 4 runs (cell with vacuum): from 35 s to 87 s (both of those: 48 atoms, 4 k-points) on 16 vCPUs, summing to 3.6 min.", "Together these used 10 vCPU-hours.", "These runs were for 4 cuts of its faces together."]}}